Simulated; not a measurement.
{"formula": "Pd7SnP2", "space_group": "I4/mmm", "property": "optical response and colour of a metal", "method": {"name": "r²SCAN", "program": "dft", "known_error": "In our tests on 21 metals, its reflectance near 633 nm missed the measured one by 4 percentage points in the median, but by 19 to 28 in copper, TiN and AuAl₂, and in an earlier test by 38 in VN."}, "notes": ["The spectrum is that of independent particles, without local fields or spin–orbit coupling. The free electrons' damping isn't calculated, but taken as 0.1 eV. The transitions between bands are smeared by 0.1 eV, and their lifetimes, which would smooth peaks and dips, are left out.", "A reflectance is a flat surface's at normal incidence, and the colour is that of its mirror reflection in daylight. They and ε are means over polarisations. The film is free-standing and has that mean ε, and the sunlight is AM1.5G. The sphere is far smaller than the wavelength, and a value for a range is a mean over photon energy.", "The lowest plasmon is taken as the first energy at which ε₁ rises through zero with an ε₂ under 2, or under 5 if that zero is sharp. The strongest peak of energy loss can lie far higher. Over 8 eV ε₁ often grazes zero, so the plasmon can be many eV wide, and another zero could have counted. Its energy hasn't been tested against measurement."], "structure": {"cell": {"a": 3.986, "c": 19.543}, "sites": [["Pd", "2a", 0, 0, 0], ["Pd", "4d", 0, 0.5, 0.25], ["Pd", "8g", 0, 0.5, 0.1061], ["Sn", "2b", 0, 0, 0.5], ["P", "4e", 0, 0, 0.1737]], "relaxed_in": "r²SCAN", "starting_structure": "a calculated one from the Alexandria database"}, "values": {"unscreened_plasma_energy_of_free_electrons_eV": 4.39, "least_unscreened_plasma_energy_over_polarisations_eV": 3.43, "polarisation_of_plasmon_and_onset": "across c", "lowest_plasmon_eV": 16.19, "interband_onset_eV": null, "reflectance_percent": {"450 nm": 46, "550 nm": 55, "633 nm": 58, "650 nm": 59}, "permittivity_at_633_nm": {"ε1": -5.4, "ε2": 17}, "interband_ε2": {"0.5 eV": 36, "0.75 eV": 34, "1 eV": 48, "1.25 eV": 29, "1.5 eV": 25, "2 eV": 16, "3 eV": 10, "5 eV": 7.2}, "plasmonic_quality_−ε1/ε2_at_633_nm": 0.32, "colour_CIELAB": {"L*": 79, "a*": -1, "b*": 8, "C*": 9}, "sunlight_absorbed_by_an_opaque_piece_percent": 40, "daylight_through_a_10_nm_film_percent": 29, "width_of_hyperbolic_range_eV": 0.0, "absorption_of_a_small_sphere_in_water_um2_per_um3": {"400 to 700 nm": 21, "700 to 1350 nm": 5.1}, "mean_interband_ε2_from_800_to_2500_nm": 34}, "ground_state": {"method": "r²SCAN", "program": "dft", "energy_above_hull_meV_per_atom": 16, "magnetic_order": "none"}, "notes_on_the_results": {"notes": ["The free electrons' plasma energy is 4.39 eV (4.8 across c and 3.4 along c). The plasmon is given for light polarised across c, where the crystal conducts best. That polarisation's ε₁ first rises through zero at 3.07 eV, but with an ε₂ of 9.4 that is too damped to count as a plasmon. The lowest zero that is sharp, or has little loss, is the plasmon at 16.19 eV.", "Up to 8 eV, the mean ε₂ of the transitions between bands has a local peak of 50 at 1.0 eV. For light polarised across c, the ε₂ of the transitions between bands is already over 1 at 0.3 eV, the lowest energy that is looked at, so no onset is given. A clear window, in which it stays under 1 just above the plasmon, is looked for only where the plasmon lies under 5 eV.", "At 633 nm, depending on the polarisation, it reflects 57% across c and 60% along c, a contrast of 3 points.", "The absorption of a small sphere of it in water has no strong, clear peak between 0.5 and 5 eV, but rises to 61 μm² per μm³ by 5 eV. The sphere's plasmon needs ε₁ near −3.5 and a small ε₂.", "From 4.70 eV to 5.39 eV, ε₁ is negative for one polarisation and positive for another, and that is the widest of several such stretches. But to count as hyperbolic it has to be larger in size than ε₂ in both, and no such range is 0.05 eV wide. Within that stretch it comes nearest at 5.00 eV, where ε is −0.73 + 6.9i across c and 1.2 + 7.9i along c."]}, "run_times": {"this_property": ["r²SCAN single point with independent-particle optics (10 atoms, 512 k-points, 163 bands, k·p interpolation between the k-points): 2.0 min on 4 vCPUs (AMD EPYC)."]}}